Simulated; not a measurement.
{"formula": "CH8N3O3P", "space_group": "P2_1", "property": "band gap under pressure", "method": {"name": "r²SCAN+rVV10, from cells of slightly less and more volume with the shape and atoms relaxed, at 0 K", "program": "dft", "known_error": "In our tests of r²SCAN on nine mostly stiff crystals without moments, the gap's dE/d ln V was on average 1.0 eV from the measured one and its dE/dP 7 meV per GPa, though a soft crystal's error per GPa can be many times that."}, "notes": ["Its molecules, chains or layers are only weakly bound to one another, so the modulus, and any slope per GPa, is rough.", "The remaining notes are on the crystal's structure and ground state.", "In a crystal of molecules, the gap in r²SCAN+rVV10 was typically 35 to 45% narrower than by G₀W₀ in our tests."], "caution": "Some of these results are doubtful; see the notes after them.", "structure": {"cell": {"a": 4.262, "b": 7.373, "c": 9.167, "beta": 99.09}, "sites": [["C", "2a", 0.1871, 0, 0.3226], ["H", "2a", 0.0472, 0.6389, 0.8554], ["H", "2a", 0.0815, 0.7031, 0.6096], ["H", "2a", 0.1229, 0.0586, 0.5299], ["H", "2a", 0.1858, 0.9571, 0.102], ["H", "2a", 0.2211, 0.4533, 0.1419], ["H", "2a", 0.4538, 0.846, 0.4769], ["H", "2a", 0.4465, 0.2123, 0.9382], ["H", "2a", 0.49, 0.7924, 0.294], ["P", "2a", 0.4462, 0.9435, 0.8298], ["O", "2a", 0.3345, 0.8889, 0.6726], ["O", "2a", 0.3378, 0.8233, 0.947], ["O", "2a", 0.3319, 0.1459, 0.8478], ["N", "2a", 0.0773, 0.1016, 0.4233], ["N", "2a", 0.1081, 0.0371, 0.1794], ["N", "2a", 0.3777, 0.8602, 0.367]], "relaxed_in": "r²SCAN+rVV10", "starting_structure": "a measured one from the Crystallography Open Database"}, "values": {"gap_slope_with_pressure_meV_per_GPa": -105, "gap_slope_with_log_volume_eV": 1.51, "least_direct_gap_slope_with_log_volume_eV": null, "hydrostatic_bulk_modulus_GPa": 14.4}, "ground_state": {"method": "r²SCAN+rVV10", "program": "dft", "energy_above_hull_meV_per_atom": 74, "band_gap_eV": 6.19, "magnetic_order": "none"}, "notes_on_the_results": {"notes": ["With 2% less and more volume (steps of 0.02 in ln V), and the shape and atoms relaxed, the pressure changes by +0.31 and −0.26 GPa, which is a bulk modulus of 14.4 GPa. Each 1% of volume changes a by 0.92%, b by 0.08% and c by 0.08%, and the angles too.", "The r²SCAN+rVV10 gap changes by −29 meV when squeezed and by +31 meV when stretched, so dE/d ln V is 1.51 eV and dE/dP is −104.9 meV per GPa.", "The least direct gap changes by −25 meV when squeezed and by +3 meV when stretched. Those make no single slope. The squeezed side alone gives a dE/d ln V of 1.25 eV and the stretched side 0.13, and neither counts as a result.", "The remaining notes are on the crystal's structure and ground state.", "Its volume ends 7% smaller than in the measured structure from which it began. The calculation leaves out thermal and zero-point expansion."]}, "run_times": {"this_property": ["r²SCAN+rVV10 relaxation in a fixed cell, 9 runs (32 atoms, 144 k-points): from 18 s (1 step) to 4.0 min (8 steps) on 16 vCPUs, summing to 12 min.", "r²SCAN+rVV10 single point with band energies, 3 runs (32 atoms, 45 k-points, bands at 64 k-points): 12 to 18 s each on 16 vCPUs (AMD EPYC), summing to 45 s.", "Together these used 3.4 vCPU-hours."]}}